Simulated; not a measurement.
{"material": "amorphous Al₀.₅Si₀.₅O₁.₅N₀.₁₇ on 4H-SiC", "family": "amorphous insulators on GaN and silicon carbide", "design": {"channel": "4H-SiC", "host": "Al", "guest": "Si", "share": 0.5, "nitrogen": 0.1}, "what": "one cell of amorphous Al₀.₅Si₀.₅O₁.₅N₀.₁₇", "formula": "Al23N7O70Si23", "method": "Quenched from the melt with the learned potential PET-MAD, which also gave the vibrations, and relaxed with its cell in r²SCAN (our DFT code). The gap with vibrations is from one snapshot, so its difference from the gap at rest is noisy. A gap is at Γ. It passes over one filled level for every 20 anions, and up to as many empty ones that are spread over fewer than ten atoms. The optical permittivity is from r²SCAN in VASP.", "check_against_measurements": {"summary": "Barriers for holes were compared with 18 photoemission values from three groups, mostly of simple oxides on GaN. A change of insulator within one group's values was 0.63 eV off, against 1.03 eV for predicting no change, but among the metal oxides alone it was hardly better than predicting no change. Barriers for electrons failed the same check (1.6 eV off, no better than no change), and oxynitrides, the interface's own dipole and the other properties are unchecked.", "properties": {"barrier for holes": {"bar": "missed, with an error in a change of 0.63 eV, where 0.5 was allowed and predicting no change gives 1.03", "least_change_taken_as_resolved": "0.65 eV"}}, "failed": {"barrier for electrons": "an error in a change of 1.63 eV, against a bar of 0.50 and 1.60 for predicting no change"}}, "known_limit": "Against 12 measured cases on GaN and SiC, ten of this method's conduction edges were within about 0.8 eV, as often high as low. MgO's was about 3 eV too low, and that of an oxide of Al and Ti 1.5 eV too high. So a change in the barrier for electrons between insulators was no better than predicting none.", "caveats": ["By our own rule, a cell is partly crystallised if its cations' strongest Bragg peak is over half a perfect crystal's. Glassy ones have 0.15 to 0.4 of it, and some lie between.", "The hybrid's gaps of these glasses can miss those of real films by about 2 eV either way. Silica's is 9.9 eV against a measured 8.9 (Afanas'ev and Stesmans, 2000), and MgO's barriers on GaN are 2.3 eV for holes and 0.1 for electrons, against a measured 1.2 and 2.8 (Supardan and colleagues, 2019)."], "quench_ps": 13.8, "partly_crystallised": false, "density_g_cm3": 2.462, "optical_permittivity_zz": 2.447, "gap_ev": {"r2scan": 4.262, "hse06": 5.284, "dielectric_dependent_pbe0": 7.56, "dielectric_dependent_pbe0_with_vibrations": 7.428}, "cations": {"Al": {"anions_around": 4.13, "median_bond_angstrom": 1.802}, "Si": {"anions_around": 4.0, "median_bond_angstrom": 1.626}}, "largest_force_left_ev_angstrom": 0.034, "structure_from_learned_potential": {"lattice_angstrom": [[11.874, 0.0, 0.0], [0.0, 11.874, 0.0], [0.0, 0.0, 11.874]], "sites_fractional": [["O", 0.9518, 0.7884, 0.8101], ["O", 0.8549, 0.7311, 0.5496], ["N", 0.2846, 0.2272, 0.9557], ["O", 0.5126, 0.1659, 0.3512], ["Al", 0.2977, 0.3257, 0.6829], ["O", 0.4105, 0.1908, 0.7522], ["Al", 0.0744, 0.1407, 0.3906], ["O", 0.9774, 0.1706, 0.6973], ["Al", 0.7608, 0.1624, 0.9892], ["O", 0.0255, 0.8046, 0.3937], ["O", 0.5936, 0.389, 0.2272], ["O", 0.8184, 0.7072, 0.9691], ["Si", 0.4669, 0.4915, 0.778], ["N", 0.2247, 0.8975, 0.0275], ["Al", 0.0835, 0.915, 0.0889], ["N", 0.1305, 0.181, 0.5289], ["Al", 0.1956, 0.5964, 0.1182], ["Al", 0.9078, 0.0646, 0.5976], ["Al", 0.23, 0.0597, 0.525], ["Al", 0.4712, 0.0976, 0.2127], ["Si", 0.6596, 0.9807, 0.6059], ["O", 0.8244, 0.998, 0.2537], ["Si", 0.964, 0.1179, 0.8408], ["Si", 0.1803, 0.3236, 0.2119], ["O", 0.4847, 0.1973, 0.1047], ["Al", 0.4132, 0.9828, 0.6046], ["Si", 0.9985, 0.1724, 0.1252], ["O", 0.3523, 0.0225, 0.1888], ["Al", 0.0411, 0.8826, 0.746], ["O", 0.8259, 0.375, 0.8074], ["O", 0.7403, 0.1688, 0.3522], ["Si", 0.6284, 0.0901, 0.3673], ["O", 0.4402, 0.6554, 0.474], ["O", 0.0267, 0.2055, 0.922], ["O", 0.6393, 0.0036, 0.4669], ["O", 0.9785, 0.9368, 0.6122], ["Si", 0.738, 0.723, 0.619], ["Al", 0.1605, 0.867, 0.366], ["O", 0.4516, 0.8662, 0.529], ["O", 0.7026, 0.0512, 0.06], ["O", 0.978, 0.5651, 0.3553], ["O", 0.3159, 0.7302, 0.6372], ["Si", 0.8632, 0.6943, 0.8419], ["Si", 0.3083, 0.1474, 0.8367], ["N", 0.8773, 0.6712, 0.196], ["O", 0.3551, 0.4123, 0.7787], ["O", 0.3035, 0.2836, 0.1764], ["O", 0.1726, 0.4604, 0.2042], ["O", 0.1541, 0.2694, 0.3374], ["O", 0.6857, 0.8497, 0.6255], ["O", 0.5239, 0.7045, 0.0372], ["Al", 0.8441, 0.54, 0.2733], ["Si", 0.2762, 0.8893, 0.8974], ["O", 0.0329, 0.0047, 0.8269], ["O", 0.3794, 0.8087, 0.1993], ["O", 0.8538, 0.4032, 0.2257], ["O", 0.0664, 0.4109, 0.8599], ["O", 0.9737, 0.1593, 0.2702], ["N", 0.1999, 0.2133, 0.7619], ["Si", 0.8499, 0.7606, 0.0931], ["O", 0.4457, 0.3839, 0.03], ["Si", 0.9224, 0.4365, 0.8763], ["Si", 0.5325, 0.5719, 0.5308], ["Si", 0.418, 0.6807, 0.9581], ["O", 0.7649, 0.6814, 0.7489], ["Si", 0.8582, 0.105, 0.3297], ["O", 0.7109, 0.556, 0.3266], ["Al", 0.1208, 0.5345, 0.3311], ["O", 0.168, 0.8924, 0.221], ["O", 0.5492, 0.2373, 0.587], ["N", 0.5443, 0.0287, 0.6752], ["O", 0.547, 0.4709, 0.4379], ["O", 0.9422, 0.5719, 0.8355], ["O", 0.1806, 0.6139, 0.7657], ["O", 0.264, 0.7931, 0.4308], ["O", 0.9624, 0.8394, 0.0818], ["O", 0.9051, 0.4371, 0.007], ["Al", 0.9939, 0.7002, 0.2849], ["Al", 0.147, 0.2842, 0.8985], ["Al", 0.4516, 0.6859, 0.1644], ["Si", 0.1025, 0.2287, 0.6577], ["O", 0.0882, 0.275, 0.1235], ["O", 0.4816, 0.5243, 0.6465], ["O", 0.7696, 0.0575, 0.6297], ["Al", 0.1923, 0.3377, 0.4823], ["Si", 0.2946, 0.9028, 0.155], ["O", 0.1153, 0.5978, 0.0027], ["Al", 0.4451, 0.2208, 0.4879], ["O", 0.1422, 0.361, 0.6317], ["O", 0.3727, 0.0927, 0.4985], ["Al", 0.0962, 0.5634, 0.8679], ["O", 0.5003, 0.5886, 0.2547], ["O", 0.1388, 0.661, 0.2447], ["O", 0.4305, 0.5966, 0.856], ["Al", 0.8233, 0.3571, 0.0951], ["Si", 0.5458, 0.1688, 0.7062], ["O", 0.1856, 0.8371, 0.8004], ["Al", 0.6834, 0.3432, 0.8508], ["O", 0.0439, 0.0541, 0.0931], ["N", 0.6975, 0.3067, 0.0085], ["Si", 0.7214, 0.97, 0.1632], ["O", 0.0913, 0.7688, 0.6313], ["O", 0.3333, 0.6322, 0.0684], ["O", 0.8728, 0.2084, 0.0895], ["O", 0.739, 0.8427, 0.1282], ["Si", 0.2012, 0.7294, 0.7036], ["O", 0.2666, 0.9766, 0.6363], ["O", 0.5832, 0.4419, 0.823], ["O", 0.1913, 0.4725, 0.4352], ["Al", 0.5717, 0.3375, 0.0939], ["O", 0.8353, 0.1144, 0.873], ["O", 0.1534, 0.012, 0.4037], ["Si", 0.3679, 0.7626, 0.5129], ["Al", 0.9789, 0.8016, 0.5383], ["O", 0.3196, 0.014, 0.8569], ["O", 0.6326, 0.214, 0.7983], ["O", 0.928, 0.0932, 0.4488], ["Si", 0.5902, 0.5009, 0.3076], ["O", 0.6063, 0.0165, 0.2452], ["O", 0.3333, 0.3105, 0.5349], ["O", 0.3749, 0.7968, 0.8978], ["O", 0.6489, 0.6385, 0.5615], ["Si", 0.3726, 0.274, 0.0569]]}, "structure_after_r2scan": {"lattice_angstrom": [[11.711, 0.098, -0.121], [0.098, 12.08, -0.031], [-0.121, -0.031, 11.845]], "sites_fractional": [["O", 0.9531, 0.7855, 0.8101], ["O", 0.8574, 0.7306, 0.5452], ["N", 0.2817, 0.2264, 0.9576], ["O", 0.5069, 0.1631, 0.3515], ["Al", 0.3286, 0.303, 0.6902], ["O", 0.4106, 0.1854, 0.7576], ["Al", 0.0762, 0.1414, 0.3953], ["O", 0.9747, 0.1662, 0.6995], ["Al", 0.7601, 0.1649, 0.9914], ["O", 0.0257, 0.8068, 0.3898], ["O", 0.5935, 0.3883, 0.229], ["O", 0.8141, 0.7122, 0.9655], ["Si", 0.4702, 0.496, 0.7748], ["N", 0.2221, 0.8967, 0.0247], ["Al", 0.0806, 0.9178, 0.0864], ["N", 0.1301, 0.1659, 0.5365], ["Al", 0.198, 0.5956, 0.1188], ["Al", 0.913, 0.0624, 0.5977], ["Al", 0.2293, 0.0498, 0.5284], ["Al", 0.4676, 0.0966, 0.2106], ["Si", 0.6647, 0.9808, 0.6066], ["O", 0.8258, 0.9985, 0.2542], ["Si", 0.964, 0.1175, 0.8409], ["Si", 0.1796, 0.3248, 0.2198], ["O", 0.4849, 0.196, 0.1059], ["Al", 0.4179, 0.977, 0.6077], ["Si", 0.9999, 0.173, 0.1307], ["O", 0.3498, 0.0212, 0.1855], ["Al", 0.0385, 0.8809, 0.7473], ["O", 0.8253, 0.3749, 0.8053], ["O", 0.737, 0.1671, 0.3503], ["Si", 0.6265, 0.0887, 0.367], ["O", 0.4367, 0.655, 0.4713], ["O", 0.0302, 0.206, 0.9178], ["O", 0.6383, 0.0056, 0.468], ["O", 0.9801, 0.9328, 0.6108], ["Si", 0.7404, 0.7256, 0.6138], ["Al", 0.1602, 0.8699, 0.363], ["O", 0.4576, 0.8598, 0.5367], ["O", 0.7021, 0.0569, 0.0626], ["O", 0.9816, 0.5701, 0.353], ["O", 0.3179, 0.7274, 0.6391], ["Si", 0.862, 0.6958, 0.8402], ["Si", 0.3027, 0.1456, 0.8404], ["N", 0.878, 0.6747, 0.1913], ["O", 0.3632, 0.4126, 0.7699], ["O", 0.3031, 0.2792, 0.1836], ["O", 0.1757, 0.4594, 0.2074], ["O", 0.1515, 0.2747, 0.3466], ["O", 0.6914, 0.8519, 0.6223], ["O", 0.5283, 0.6994, 0.0364], ["Al", 0.8469, 0.5448, 0.2685], ["Si", 0.276, 0.8897, 0.8964], ["O", 0.0303, 0.0019, 0.8286], ["O", 0.3854, 0.8107, 0.1955], ["O", 0.8584, 0.4085, 0.2247], ["O", 0.0662, 0.4141, 0.8593], ["O", 0.9729, 0.16, 0.2737], ["N", 0.2015, 0.2232, 0.757], ["Si", 0.8477, 0.7649, 0.0901], ["O", 0.4383, 0.3816, 0.0354], ["Si", 0.9208, 0.4388, 0.8748], ["Si", 0.5346, 0.5753, 0.5276], ["Si", 0.4195, 0.6819, 0.9554], ["O", 0.7637, 0.6833, 0.7441], ["Si", 0.8581, 0.1043, 0.3304], ["O", 0.7108, 0.5603, 0.3174], ["Al", 0.1264, 0.5374, 0.3329], ["O", 0.1681, 0.8891, 0.2176], ["O", 0.5393, 0.2346, 0.592], ["N", 0.5496, 0.0273, 0.679], ["O", 0.5528, 0.4753, 0.4366], ["O", 0.9389, 0.5728, 0.8363], ["O", 0.1827, 0.6157, 0.7705], ["O", 0.2652, 0.7995, 0.4329], ["O", 0.958, 0.8448, 0.078], ["O", 0.9037, 0.4375, 0.0055], ["Al", 0.9966, 0.7016, 0.2823], ["Al", 0.1454, 0.2883, 0.8942], ["Al", 0.4532, 0.6858, 0.1619], ["Si", 0.095, 0.2303, 0.6537], ["O", 0.0873, 0.2747, 0.1307], ["O", 0.4899, 0.5299, 0.6453], ["O", 0.7738, 0.0568, 0.6317], ["Al", 0.1837, 0.3477, 0.4902], ["Si", 0.2947, 0.9018, 0.1525], ["O", 0.1128, 0.5937, 0.0046], ["Al", 0.4376, 0.2117, 0.4873], ["O", 0.0947, 0.3574, 0.6129], ["O", 0.3734, 0.0843, 0.5019], ["Al", 0.0955, 0.5638, 0.8677], ["O", 0.4942, 0.5847, 0.2512], ["O", 0.1438, 0.6598, 0.2449], ["O", 0.4274, 0.5988, 0.8522], ["Al", 0.8258, 0.3592, 0.0951], ["Si", 0.5493, 0.1641, 0.7091], ["O", 0.1858, 0.8358, 0.7989], ["Al", 0.6845, 0.3444, 0.8525], ["O", 0.0451, 0.0564, 0.096], ["N", 0.6964, 0.3084, 0.0097], ["Si", 0.7206, 0.9725, 0.1623], ["O", 0.0911, 0.7631, 0.6297], ["O", 0.333, 0.6366, 0.0642], ["O", 0.8741, 0.2118, 0.0903], ["O", 0.7352, 0.8471, 0.1256], ["Si", 0.2022, 0.7269, 0.7045], ["O", 0.2719, 0.9699, 0.6401], ["O", 0.5864, 0.4467, 0.8267], ["O", 0.1984, 0.4776, 0.4397], ["Al", 0.5703, 0.3374, 0.0954], ["O", 0.8352, 0.1152, 0.8771], ["O", 0.1551, 0.0119, 0.399], ["Si", 0.369, 0.7625, 0.5161], ["Al", 0.981, 0.8007, 0.5343], ["O", 0.3154, 0.0146, 0.8587], ["O", 0.6331, 0.2166, 0.8007], ["O", 0.9272, 0.091, 0.4501], ["Si", 0.5904, 0.5016, 0.305], ["O", 0.6042, 0.0164, 0.2448], ["O", 0.3261, 0.3026, 0.5394], ["O", 0.3794, 0.8001, 0.898], ["O", 0.6499, 0.645, 0.554], ["Si", 0.3691, 0.2721, 0.0619]]}, "run_times": ["r²SCAN and HSE06 on the channel's crystal in our DFT code (8 atoms): 8 s on 16 vCPUs (Intel Xeon).", "melt, quench and vibrations of the glass with PET-MAD, 6 runs (123 atoms): 2,632 to 2,763 s each on 4 vCPUs (AMD EPYC).", "r²SCAN relaxation of the glass in our DFT code, 6 runs (123 atoms): 181 to 323 s each on 16 vCPUs (AMD EPYC, Intel Xeon).", "levels of the glass in our DFT code, once with HSE06 and twice with dielectric-dependent PBE0, 6 runs (123 atoms): 155 to 327 s each on 16 vCPUs (AMD EPYC).", "melt and quench of the insulator on the channel with PET-MAD, 10 runs (292 atoms): 1,118 to 3,068 s each on 16 vCPUs (AMD EPYC).", "r²SCAN relaxation of the stack in our DFT code, 10 runs (388 atoms): 164 to 486 s each on 16 vCPUs (AMD EPYC, Intel Xeon)."]}